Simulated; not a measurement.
{"material": "TiAl2", "space_group": "I4_1/amd (141)", "method": "Plane-wave PAW DFT in our DFT code, on a perfect, fully ordered crystal, which may really be disordered, or stable only at another pressure or temperature. The main method, r²SCAN, relaxed it at 0 K within its space group, and searched its primitive cell for a lower electronic or magnetic state. Its Fermi surface is in r²SCAN, PBEsol, LAK (the meta-GGA of Lebeda, Aschebrock and Kümmel) and HSE06, all from that structure and any moments, with no further search. Spin–orbit coupling is left out unless it's named. The interpolated bands were cut into sheets at a row of energies, for a thermal mean at 295 K, and Chambers's formula was summed over the electrons' semiclassical orbits on them, without magnetic breakdown. Except in any section on phonons, the scattering isn't calculated. Every state is assumed to have either the same mean free path λ or the same relaxation time, whose size then cancels from the weak-field Hall coefficient.", "definitions": "The Hall tensor R is that of E = (R B) × J, and is negative for electrons. Its mean is a third of its trace. The Hall density is 1/|eR|, from that mean, and counts the carriers only for a single round pocket. ρλ is the resistivity times an equal path, and its mean is that of the mean conductivity. The Hall mobility is the size of the mean R over the mean resistivity, so in an anisotropic metal it mixes directions. It's left out where the anisotropy is extreme, or puts it above the mobility for every choice of axes. The ballistic conductance is per area of the named plane. x lies along a, y in the plane of a and b, and z at right angles to both.", "tests": "Our tests, as shares of a Hall tensor's largest component (or of 0.5e-10 m³/C, if that is more), for assumed scattering: in the main method, finer meshes and sheets moved about 4,000 metals' tensors at 0 K by a median 0.3%, about one in 100 by over 10%, and the worst by 56%. Our own sum over the triangles stands in for the orbits where the usual sheets failed, where ρλ differs over tenfold between directions, or where the tensors at 0 and 295 K lie very far apart. In PBEsol, VASP with BoltzTraP2 repeated 131 cells of up to 8 atoms within a median 2.5% for equal paths and 5% for equal times, though a tenth were over about 20% off, and the worst 73%. The finer settings moved the mean transverse magnetoresistance at 100 T nm by a median 0.3% of itself and up to 20%, where it's over 0.001%. HSE06's k-mesh is twice as coarse as the others', and neither it nor the phonons' meshes were tested.", "lab_check": "Our Hall coefficients missed their lab check, which was fixed beforehand for equal paths. In 15 nonmagnetic compounds at room temperature, two of them silicides and none an aluminide, the main method's differed from the measured ones by a median 59%, with one sign wrong, and 5 of 14 elements' signs were wrong too. For equal times the compounds' differed by 57%, with no sign wrong. With the phonons' own scattering they differed by 39%, with no sign wrong, in the 14 that gave a value. Most of the measurements are of films or were read off figures, and three doubtful ones were left out. Other studies of three of our worst misses, which we looked for only afterwards, differ from those used by up to tenfold and lie nearer to ours, so these figures may overstate our errors up to twofold.", "series": ["The Al–Ti system: Hall coefficients"], "doubts": ["Some of these results are doubtful; see the notes after them."], "with_the_phonons'_scattering": "Its phonons weren't calculated, so its stability is unchecked too.", "Hall_coefficient_at_295_K_for_assumed_scattering_1e-10_m3_C": {"r²SCAN": {"equal_mean_free_paths": {"field along a": -1.14, "field along c": -2.32, "mean": -1.53}, "equal_relaxation_times": {"field along a": -0.323, "field along c": -5.66, "mean": -2.1}}, "PBEsol": {"equal_mean_free_paths": {"field along a": -1.3, "field along c": -3.52, "mean": -2.04}, "equal_relaxation_times": {"field along a": -0.648, "field along c": -6.1, "mean": -2.46}}, "LAK": {"equal_mean_free_paths": {"field along a": -1.21, "field along c": -2.14, "mean": -1.52}, "equal_relaxation_times": {"field along a": -0.484, "field along c": -5.58, "mean": -2.18}}, "HSE06": {"equal_mean_free_paths": {"field along a": -0.855, "field along c": -1.57, "mean": -1.09}, "equal_relaxation_times": {"field along a": -0.116, "field along c": -5.21, "mean": -1.81}}}, "its_mean_for_equal_paths": {"sign": "All 4 methods with a value have it negative, though they share that assumption.", "range_across_methods_1e-10_m3_C": 0.95, "as_percent_of_their_mean_size": 61.0}, "from_that_mean": {"r²SCAN": {"sign": "as of electrons", "Hall_density_1e22_per_cm3": 4.08, "Hall_density_per_atom": 0.641, "Hall_mobility_for_each_nm_of_path_cm2_V_s": 0.737}, "PBEsol": {"sign": "as of electrons", "Hall_density_1e22_per_cm3": 3.07, "Hall_density_per_atom": 0.482, "Hall_mobility_for_each_nm_of_path_cm2_V_s": 0.985}, "LAK": {"sign": "as of electrons", "Hall_density_1e22_per_cm3": 4.12, "Hall_density_per_atom": 0.647, "Hall_mobility_for_each_nm_of_path_cm2_V_s": 0.729}, "HSE06": {"sign": "as of electrons", "Hall_density_1e22_per_cm3": 5.72, "Hall_density_per_atom": 0.898, "Hall_mobility_for_each_nm_of_path_cm2_V_s": 0.51}}, "by_band_in_r²SCAN_for_equal_paths": {"about": "The bands near the Fermi level, upwards in energy, but for those with next to no part. Two that a screw axis sticks together on a face of the zone count as one.", "bands": [{"percent_of_the_conductivity": 7.6, "part_of_the_mean_Hall_coefficient_1e-10_m3_C": 1.96}, {"percent_of_the_conductivity": 45.9, "part_of_the_mean_Hall_coefficient_1e-10_m3_C": 1.04}, {"percent_of_the_conductivity": 35.5, "part_of_the_mean_Hall_coefficient_1e-10_m3_C": -3.89}, {"percent_of_the_conductivity": 11.1, "part_of_the_mean_Hall_coefficient_1e-10_m3_C": -0.643}]}, "magnetoresistance": {"about": "The rise of the resistivity in a field, in % and to no finer than 0.001, for equal paths. It depends only on the field times the path. A mean is over fields and currents along x, y and z. These values have no lab check.", "transverse_mean": {"r²SCAN": {"100 T nm": 2.1, "1000 T nm": 53.0}, "PBEsol": {"100 T nm": 2.2, "1000 T nm": 54.0}, "LAK": {"100 T nm": 2.1, "1000 T nm": 53.0}, "HSE06": {"100 T nm": 2.2, "1000 T nm": 52.0}}, "longitudinal_mean": {"r²SCAN": {"100 T nm": 1.0, "1000 T nm": 26.0}, "PBEsol": {"100 T nm": 1.0, "1000 T nm": 26.0}, "LAK": {"100 T nm": 1.0, "1000 T nm": 27.0}, "HSE06": {"100 T nm": 1.1, "1000 T nm": 28.0}}, "in_r²SCAN_at_100_T_nm": {"field along x": {"current along x": 0.8, "current along y": 0.7, "current along z": 3.1}, "field along y": {"current along x": 0.7, "current along y": 0.8, "current along z": 3.1}, "field along z": {"current along x": 2.6, "current along y": 2.6, "current along z": 1.4}}}, "Fermi_surface": {"r²SCAN": {"rho_lambda_1e-16_ohm_m2": {"along a": 17.2, "along c": 35.6, "mean": 20.8}, "mean_speed_1e5_m_s": 4.88, "ballistic_conductance_1e15_S_m2": {"(001)": 0.266, "(100)": 0.401, "(110)": 0.412, "(101)": 0.398, "(111)": 0.41}}, "PBEsol": {"rho_lambda_1e-16_ohm_m2": {"along a": 17.2, "along c": 34.5, "mean": 20.7}, "mean_speed_1e5_m_s": 4.51, "ballistic_conductance_1e15_S_m2": {"(001)": 0.271, "(100)": 0.4, "(110)": 0.412, "(101)": 0.397, "(111)": 0.411}}, "LAK": {"rho_lambda_1e-16_ohm_m2": {"along a": 17.0, "along c": 37.0, "mean": 20.8}, "mean_speed_1e5_m_s": 5.06, "ballistic_conductance_1e15_S_m2": {"(001)": 0.259, "(100)": 0.402, "(110)": 0.413, "(101)": 0.399, "(111)": 0.412}}, "HSE06": {"rho_lambda_1e-16_ohm_m2": {"along a": 17.8, "along c": 36.1, "mean": 21.4}, "mean_speed_1e5_m_s": 5.95, "ballistic_conductance_1e15_S_m2": {"(001)": 0.261, "(100)": 0.39, "(110)": 0.396, "(101)": 0.387, "(111)": 0.395}}}, "at_0_K": {"Hall_coefficient_1e-10_m3_C": {"r²SCAN": {"equal_mean_free_paths": {"field along a": -1.36, "field along c": -1.28, "mean": -1.33}, "equal_relaxation_times": {"field along a": -0.466, "field along c": -5.6, "mean": -2.18}}}, "largest_change_of_a_component_with_finer_meshes_and_sheets_in_r²SCAN": {"equal_mean_free_paths": {"1e-10_m3_C": 0.004, "percent_of_the_largest_component": 0.3}, "equal_relaxation_times": {"1e-10_m3_C": 0.003, "percent_of_the_largest_component": 0.1}}}, "copper_calculated_likewise": {"Hall_coefficient_at_295_K_1e-10_m3_C": {"with_the_phonons'_scattering": {"r²SCAN": -0.399, "PBEsol": -0.389, "RPBE": -0.477}, "equal_mean_free_paths": {"r²SCAN": -0.357, "PBEsol": -0.358, "LAK": -0.35, "HSE06": -0.375}, "equal_relaxation_times": {"r²SCAN": -0.452, "PBEsol": -0.453, "LAK": -0.444, "HSE06": -0.472}}, "transverse_magnetoresistance_at_100_T_nm_percent": {"r²SCAN": 0.027, "PBEsol": 0.027, "LAK": 0.027, "HSE06": 0.028}}, "structure_in_r²SCAN": {"conventional_cell": {"lengths_A": [3.9504, 3.9504, 24.1604], "angles_deg": [90.0, 90.0, 90.0]}, "primitive_vectors_A": [[-1.9752, 1.9752, 12.0802], [1.9752, -1.9752, 12.0802], [1.9752, 1.9752, -12.0802]], "fractional_sites": [["Ti", 0.422, 0.422, 0.0], ["Ti", 0.172, 0.672, 0.5], ["Ti", 0.328, 0.828, 0.5], ["Ti", 0.578, 0.578, 0.0], ["Al", 0.25, 0.25, 0.0], ["Al", 0.0, 0.5, 0.5], ["Al", 0.5, 0.0, 0.5], ["Al", 0.75, 0.75, 0.0], ["Al", 0.9137, 0.9137, 0.0], ["Al", 0.6637, 0.1637, 0.5], ["Al", 0.8363, 0.3363, 0.5], ["Al", 0.0863, 0.0863, 0.0]]}, "notes_on_the_results": {"doubts": ["In HSE06 the program warned of a possible lower state, with a gap or unpaired spins, though true metals can get that warning too. None was searched for.", "In r²SCAN its bands' parts of the mean Hall coefficient for equal paths nearly cancel, so unequal scattering could change even its sign.", "In r²SCAN its ρλ differs 2.1-fold between directions, so a polycrystal's Hall coefficient can lie far from this mean."]}, "run_times": ["r²SCAN relaxation of the crystal, with a search for lower electronic states, in our DFT code (12 atoms): 968 s on 32 vCPUs (Intel Xeon).", "r²SCAN Fermi sheets at 295 K, with their orbits in a magnetic field, in our DFT code (12 atoms): 212 s on 16 vCPUs (AMD EPYC 9R45).", "r²SCAN Fermi sheets at 0 K, with their orbits in a magnetic field, in our DFT code, 2 runs (12 atoms): 82 to 266 s each on 16 vCPUs (AMD EPYC, AMD EPYC 9755).", "PBEsol Fermi sheets at 295 K, with their orbits in a magnetic field, in our DFT code (12 atoms): 174 s on 16 vCPUs (AMD EPYC).", "LAK Fermi sheets at 295 K, with their orbits in a magnetic field, in our DFT code (12 atoms): 224 s on 16 vCPUs (Intel Xeon).", "HSE06 Fermi sheets at 295 K, with their orbits in a magnetic field, in our DFT code (12 atoms): 251 s on 16 vCPUs (AMD EPYC)."]}